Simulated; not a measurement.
{"formula": "Rb2Cu2SeS", "space_group": "Amm2", "property": "effective masses", "method": {"name": "r²SCAN+rVV10 without spin–orbit coupling or phonons, as the bare bands' conductivity masses, averaged over each edge's carriers at 300 K", "program": "The DFT code and BoltzTraP2 26.3.1", "known_error": "In our tests against HSE06 with spin–orbit coupling, r²SCAN's mean masses were 8% off for the electrons of 12 semiconductors and 13% off for the holes of nine, which were mostly too light."}, "notes": ["A carrier's mass is the harmonic mean over directions.", "The distance to the next band is the least at one k-point, among the states within 0.1 eV of the edge.", "Coordinates of k are in the reciprocal axes of the conventional cell.", "The remaining notes are on the crystal's structure and ground state.", "r²SCAN+rVV10 puts Cu's and Ag's filled d levels too high, so such a compound's gap is typically 0.6 to 1.1 eV too narrow, and can close."], "values": {"electron_mass_mₑ": 0.39, "electron_masses_by_direction_mₑ": {"along a": 0.17, "along c": 1.1, "along b": 1.2}, "electron_density_of_states_mass_mₑ": 0.58, "effective_density_of_conduction_states_at_300_K_per_cm3": 1.1e+19, "conduction_bottom_at": "Γ", "distance_to_the_next_conduction_band_eV": 0.19, "hole_mass_mₑ": 0.67, "hole_masses_by_direction_mₑ": {"along a": 0.23, "along b": 9.5, "along c": 49}, "hole_density_of_states_mass_mₑ": 2.9, "effective_density_of_valence_states_at_300_K_per_cm3": 1.2e+20, "valence_top_at": "zone-boundary point k = (0, 0, 1)", "distance_to_the_next_valence_band_eV": 0.2}, "structure": {"cell": {"a": 4.972, "b": 5.009, "c": 14.7}, "sites": [["Rb", "2a", 0, 0, 0], ["Rb", "2b", 0.5, 0, 0.2944], ["Cu", "4c", 0.2512, 0, 0.6401], ["Se", "2a", 0, 0, 0.7688], ["S", "2b", 0.5, 0, 0.5209]], "relaxed_in": "r²SCAN+rVV10", "starting_structure": "a calculated one from the Open Quantum Materials Database"}, "ground_state": {"method": "r²SCAN+rVV10", "program": "dft", "energy_above_hull_meV_per_atom": 2, "magnetic_order": "none"}, "run_times": {"this_property": ["r²SCAN+rVV10 single point with band energies (6 atoms, 75 k-points, bands at 60 k-points): 17 s on 4 vCPUs (AMD EPYC).", "r²SCAN+rVV10 single point with band energies, 5 runs (6 atoms, 75 k-points): from 9 s (bands at 253 k-points) to 14 s (bands at 320 k-points) on 16 vCPUs (AMD EPYC), summing to 57 s.", "BoltzTraP2, band interpolation and Boltzmann transport (6 atoms, 4 bands, 687 irreducible k-points): 20 s on 4 vCPUs (Intel Xeon).", "Together these used 18 vCPU-minutes."]}}